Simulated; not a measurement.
{"formula": "La2CoMnO6", "space_group": "R-3", "property": "surface energy and band edges", "of": {"face": "(1 1 -2 0)", "termination": "O, with O at 0.12 Å and O at 0.92 Å beneath it as cut"}, "method": {"name": "r²SCAN+U (U = 2.3 eV on Co and 1.7 eV on Mn) on a slab, with HSE06 for the band edges that are marked so", "program": "dft", "known_error": "Magnets with a gap are untested, and on ten faces of other crystals ionisation energies were on average 0.8 eV too low in r²SCAN and 0.4 eV off in HSE06, and up to 1.7 and 1.1 too low. No slab in those tests had a U."}, "notes": ["The slab was started in the crystal's magnetic order, and no other was tried at the face.", "The band edges are the crystal's own, and leave out the face's states in the gap.", "The moments are sizes, for each element's outermost atoms, however deep those lie. Each is within a sphere whose radius is about 0.4 of its atom's shortest bond, so a change in that bond at the face changes the value by that alone.", "The cut breaks 14.1 La–O (2.42 to 2.79 Å), 4.7 Co–O (2.05 Å) and 4.7 Mn–O (1.91 Å) bonds per nm², for the two new faces together.", "The slab is bare and stoichiometric. A learned potential (PET-OMat) chose its cut and starting positions, from which r²SCAN+U relaxed it, with its middle held. A reconstruction may have been missed.", "The remaining notes are on the crystal's structure and ground state.", "In our tests on oxides, the gap in r²SCAN with a U missed measured ones by 0.5 eV on average, and was about as often too wide as too narrow.", "r²SCAN+U can choose the wrong magnetic order, or give one to a crystal that really has none."], "caution": "Some of these results are doubtful; see the notes after them.", "values": {"surface_energy_J_per_m2": 1.28, "ionisation_energy_eV": 5.7, "electron_affinity_eV": 4.11, "ionisation_energy_hse06_eV": 6.19, "electron_affinity_hse06_eV": 3.75, "gap_at_face_eV": 1.1, "empty_surface_states_below_conduction_bottom_eV": 0.5, "tensile_surface_stress_averaged_over_directions_N_per_m": 1.4, "outer_atoms_move_out_from_slab_middle_A": {"O": -0.28}, "moment_within_spheres_of_topmost_atoms_μB": {"Mn": 2.67, "Co": 2.47}, "their_moment_within_spheres_in_the_crystal_μB": {"Mn": 2.76, "Co": 2.52}}, "structure": {"cell": {"a": 5.541, "c": 13.311}, "sites": [["La", "6c", 0, 0, 0.2511], ["Co", "3a", 0, 0, 0], ["Mn", "3b", 0, 0, 0.5], ["O", "18f", 0.0142, 0.444, 0.2481]], "relaxed_in": "r²SCAN+U (U = 2.3 eV on Co and 1.7 eV on Mn)", "starting_structure": "a calculated one from the Open Quantum Materials Database", "slab": {"atoms": 60, "thickness_A": 16.6, "surface_cell": {"a": 5.47, "b": 7.79, "gamma": 91.1}}}, "ground_state": {"method": "r²SCAN+U", "program": "dft", "energy_above_hull_meV_per_atom": 0, "magnetic_order": "ferromagnetic"}, "notes_on_the_results": {"notes": ["Those differ slightly, which adds to the error of any difference between the runs, and can by itself fail a check.", "In HSE06 the crystal and the slab may have their open shells in different states, so its band edges are less sure.", "The surface stress isn't converged with thickness: a thinner slab gives 0.7 N/m.", "In the slab's middle, the orbitals that have a U started from the crystal's own filling. Near its faces they went on from a thinner slab's, which had started from that too. The free atoms were slightly shaken. Some or all of the outer Co ions ended in another filling than the crystal's. The outer ions' other fillings weren't searched, and one may lie lower."]}, "run_times": {"this_property": ["The learned potential PET-OMat, first guess at the structure, which DFT may not use (10 atoms): 12 s on 4 vCPUs (AMD EPYC).", "The learned potential PET-OMat, screening and relaxations of candidate slabs, 3 runs (at most 96 atoms): from 1.9 min (1 face) to 5.2 min (13 faces) on 16 vCPUs (AMD EPYC), summing to 8.9 min.", "r²SCAN+U relaxation in a fixed cell, 9 runs (spin-polarised): from 18 s (10 atoms, 108 k-points, 5 steps) to 5.4 min (100 atoms, 6 k-points, cell with vacuum, 7 steps) on 16 vCPUs (AMD EPYC), summing to 23 min.", "r²SCAN+U single point, 2 runs (10 atoms, 108 k-points, spin-polarised): 19 s each on 4 vCPUs (AMD EPYC).", "r²SCAN+U single point, 10 runs (spin-polarised): from 18 s (20 atoms, 72 k-points) to 5.2 min (100 atoms, 12 k-points, cell with vacuum) on 16 vCPUs (AMD EPYC), summing to 13 min.", "r²SCAN+U single point with band energies, 3 runs (12 k-points, spin-polarised, cell with vacuum): from 4.0 min (60 atoms, bands at 29 k-points) to 9.8 min (100 atoms, bands at 22 k-points) on 16 vCPUs (AMD EPYC), summing to 19 min.", "r²SCAN+U single point with band energies (10 atoms, 4×4×4 k-mesh, bands at 1 k-point, spin-polarised): 10 s on 4 vCPUs (AMD EPYC).", "HSE06 single point with band energies (10 atoms, 4×4×4 k-mesh, bands at 2 k-points, spin-polarised): 77 s on 16 vCPUs (AMD EPYC).", "PBEsol+U single point, 2 runs (10 atoms, 3×3×3 k-mesh, spin-polarised): 6 to 7 s each on 4 vCPUs (AMD EPYC).", "PBEsol+U search for the lowest filling of the orbitals (10 atoms, 3×3×3 k-mesh, spin-polarised, light settings): 30 s on 4 vCPUs (AMD EPYC).", "HSE06 single point with band energies (10 atoms, 4×4×4 k-mesh, bands at 2 k-points, spin-polarised): 31 s on 16 vCPUs (AMD EPYC).", "HSE06 single point, 2 runs (40 atoms, 6 k-points, spin-polarised, cell with vacuum): 2.2 to 3.4 h each on 16 vCPUs (AMD EPYC).", "HSE06 single point, with its SCF unconverged, 2 runs (60 atoms, 6 k-points, spin-polarised, cell with vacuum): 16 to 54 min each on 16 vCPUs (AMD EPYC).", "Together these used 126 vCPU-hours.", "These runs were for 3 cuts of its faces together."]}}